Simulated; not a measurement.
{"formula": "BaMgWF7", "space_group": "P2_1/c", "property": "refractive index and optical absorption", "method": {"name": "r²SCAN+U by independent particles, moved to HSE06's gap, without excitons, local fields, phonons or spin–orbit coupling", "program": "dft", "known_error": "We have no test on magnets, and in our tests on 54 other crystals with direct gaps over 1.2 eV, it missed the refractive index measured below the gap by 3% on average."}, "notes": ["In a magnet one shift for all transitions is crude, and those within an ion's own shell, which colour many such crystals, are missing. If p, d or f levels of W form a band edge, spin–orbit coupling mixes them, which can brighten a weak or forbidden transition, though not one that parity forbids, and can shrink the spread between polarisations.", "Spin–orbit coupling, which is left out, may change the gap and this spectrum.", "The onsets share the error of HSE06's gap. In our one test on a magnet of a 4d or 5d metal HSE06's gap was about 2 eV wider than the measured one, and in 44 magnetic insulators of 3d metals it missed by 0.7 eV on average.", "The remaining notes are on the crystal's structure and ground state.", "The gap in r²SCAN+U may be too narrow, but a U on Mo or W can also open a gap in a crystal that is really a metal.", "The magnetic orders were compared without spin–orbit coupling, which is strong on W, and can change which is lowest.", "r²SCAN+U can choose the wrong magnetic order, or give one to a crystal that really has none."], "caution": "The crystal's structure or ground state is in some doubt; see the notes after the results.", "values": {"refractive_index_at_long_wavelengths": 1.58, "electronic_permittivity": 2.5, "refractive_index_at_589_nm": 1.59, "birefringence_at_long_wavelengths": 0.008, "birefringence_at_589_nm": 0.009, "abbe_number": 67, "onset_of_direct_absorption_at_1_per_μm_eV": 5.57, "onset_above_band_gap_eV": 1.61, "onset_of_direct_absorption_at_10_per_μm_eV": 8.44, "direct_absorption_at_589_nm_per_μm": 0, "efficiency_of_an_ideal_solar_cell_0.5_μm_thick_by_direct_absorption_percent": 0.0}, "structure": {"cell": {"a": 5.593, "b": 10.131, "c": 9.777, "beta": 92.45}, "sites": [["Ba", "4e", 0.2361, 0.1729, 0.0042], ["Mg", "4e", 0.1844, 0.6098, 0.8084], ["W", "4e", 0.3052, 0.6107, 0.1822], ["F", "4e", 0.0099, 0.7184, 0.2467], ["F", "4e", 0.1002, 0.5397, 0.6316], ["F", "4e", 0.1308, 0.0623, 0.6226], ["F", "4e", 0.2391, 0.6989, 0.9898], ["F", "4e", 0.3683, 0.0408, 0.3762], ["F", "4e", 0.3953, 0.5408, 0.3737], ["F", "4e", 0.4711, 0.7139, 0.7455]], "relaxed_in": "r²SCAN+U (U = 3 eV on W)", "starting_structure": "a calculated one from the Alexandria database"}, "ground_state": {"method": "r²SCAN+U", "program": "dft", "energy_above_hull_meV_per_atom": 42, "magnetic_order": "antiferromagnetic", "kind_of_order_is_decided_in_this_method": false}, "notes_on_the_results": {"notes": ["Every transition is moved down by 0.27 eV, which makes the least direct gap 3.96 eV, as in HSE06. That is also its band gap.", "The transition across r²SCAN+U's least direct gap, at Γ, is forbidden or nearly so: its Kane energy 2|p|²/m is under 0.01 eV. No transition at that point up to 3.0 eV higher has a mean Kane energy of 1 eV.", "Direct absorption that is under 1 per μm, but can still matter in a thick piece, begins at the least direct gap of 3.96 eV.", "Some polarisation reaches 1 per μm at 4.98 eV, and each has done so by 5.58 eV. But they don't all reach it at once until 6.15 eV.", "The remaining notes are on the crystal's structure and ground state.", "The lowest calculated mixture of competing phases rests on the fitted energy of W, with which that metal's compounds are usually off by 0.1 eV for each of its atoms, and seldom by over 0.3. Alloys and other metal-rich compounds of W are left out in r²SCAN+U, and one of them might lower the mixture.", "The magnetic order is undecided, since the lowest states are too close to rank with confidence.", "The gap depends on the order: in r²SCAN+U and on the same k-points, another state, with a net moment of 1.5 μB per formula unit, has a gap that is 0.16 eV narrower.", "The ground state's band edges weren't searched for again with spin–orbit coupling, so its gap with that may be too wide."]}, "run_times": {"this_property": ["HSE06 single point with band energies (40 atoms, 12 k-points, bands at 6 k-points, spin-polarised): 65 s on 32 vCPUs (AMD EPYC).", "PBEsol+U single point (40 atoms, 4 k-points, spin-polarised): 23 s on 4 vCPUs (Intel Xeon).", "HSE06 single point (40 atoms, 12 k-points, spin-polarised): 83 s on 16 vCPUs (AMD EPYC).", "r²SCAN+U single point with independent-particle optics (40 atoms, 72 k-points, 36-point k-mesh for the optics, 325 bands, k·p interpolation between the k-points, spin-polarised): 3.5 min on 16 vCPUs (AMD EPYC).", "r²SCAN+U single point with independent-particle optics (40 atoms, 72 k-points, 1 k-point for the optics, 109 empty bands, spin-polarised): 2.7 min on 16 vCPUs (AMD EPYC).", "Together these used 2.6 vCPU-hours."]}}